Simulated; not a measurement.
{"formula": "Sc2CuGa3", "space_group": "Fmmm", "property": "plasma frequency and Fermi velocity", "method": {"name": "r²SCAN", "program": "The DFT code and BoltzTraP2 26.3.1", "known_error": "In our tests on 28 metals, its plasma frequencies missed the measured ones by 13% in the median and were mostly too high, most of all in the magnets Fe and FeSn, at 1.7 and 2.6 times the measured."}, "notes": ["BoltzTraP2 interpolated the bands from 9358 irreducible k-points. The sums over the Fermi surface are at 300 K, without spin–orbit coupling. The plasma frequency is Drude's, unscreened. All electrons are taken to have one mean free path λ, which isn't calculated. Correlations that make electrons heavier are left out."], "caution": "The crystal's structure or ground state is in some doubt; see the notes after the results.", "structure": {"cell": {"a": 6.571, "b": 8.463, "c": 14.695}, "sites": [["Sc", "8f", 0.25, 0.25, 0.25], ["Sc", "8g", 0.2471, 0, 0], ["Cu", "8i", 0, 0, 0.1678], ["Ga", "8i", 0, 0, 0.3308], ["Ga", "16m", 0, 0.2451, 0.085]], "relaxed_in": "r²SCAN", "starting_structure": "a calculated one from the Alexandria database"}, "values": {"plasma_frequency_eV": 4.23, "rms_fermi_velocity_1e5_m_per_s": 4.39, "resistivity_times_mean_free_path_1e-16_ohm_m2": 13.5, "lowest_plasma_frequency_eV": 3.82, "highest_plasma_frequency_eV": 4.67, "resistivity_times_mean_free_path_along_best_axis_1e-16_ohm_m2": 12.1, "resistivity_times_mean_free_path_along_worst_axis_1e-16_ohm_m2": 14.7}, "ground_state": {"method": "r²SCAN", "program": "dft", "energy_above_hull_meV_per_atom": 27, "magnetic_order": "none", "kind_of_order_is_decided_in_this_method": false}, "notes_on_the_results": {"notes": ["The plasma frequency is 4.67 eV along a, 4.16 along c and 3.82 along b, with a root mean square of 4.23. On their own k-mesh, these sums have 0.60 states per eV and atom at the Fermi level.", "The resistivity times λ is 12.1 × 10⁻¹⁶ Ω m² along a, 14.0 along c and 14.7 along b, with a harmonic mean of 13.5.", "The remaining notes are on the crystal's structure and ground state.", "The crystal lies 27 meV per atom above another structure of this formula, one built by analogy with a form of Lu₂CuGa₃, in space group P3m1.", "The magnetic order is undecided, since the lowest states are too close to rank with confidence."]}, "run_times": {"this_property": ["r²SCAN single point with band energies, 18 runs (12 atoms, 240 k-points): from 10 s (bands at 79 k-points) to 1.7 min (bands at 1,560 k-points) on 16 vCPUs, summing to 12 min.", "BoltzTraP2, band interpolation and Boltzmann transport, 4 runs (12 atoms, 8 bands): from 4 s (79 irreducible k-points) to 11 s (1,213 irreducible k-points) on 4 vCPUs (AMD EPYC), summing to 27 s.", "BoltzTraP2, band interpolation and Boltzmann transport, 2 runs (12 atoms, 8 bands): 40 s (3,312 irreducible k-points) and 6.5 min (9,358 irreducible k-points) on 32 vCPUs (AMD EPYC).", "Together these used 7.0 vCPU-hours."]}}